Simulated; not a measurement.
{"formula": "V4MoFe", "space_group": "P4/mmm", "property": "electric field gradients and quadrupole couplings", "method": {"name": "r²SCAN", "program": "dft", "known_error": "In our tests on 74 crystals, none a known magnet or with a U, 83 quadrupole couplings lay typically 10% from the measured ones, but small ones can be far off, and in four salts with nearly degenerate d orbitals Fe's Mössbauer splittings were mostly 1.6 to 3 times too large."}, "notes": ["The gradients are for atoms at rest. Vzz is the tensor's principal value of largest size. A coupling is the size of eQVzz/h, for the isotope's tabulated quadrupole moment Q (Stone, IAEA, INDC(NDS)-0833, 2021). A site's number counts its element's sites in the structure's order.", "The gradients are those of the magnetic state, whose order, uneven filling of the orbitals or slight distortion can give a site a gradient or an asymmetry that the structure's symmetry forbids. Where it makes a site's atoms differ, the largest is given. An NQR line leaves out the hyperfine field of that order, which would split it.", "The remaining notes are on the crystal's structure and ground state.", "r²SCAN can give a metal moments that are too large, or that the real one lacks, and can choose the wrong order."], "caution": "Some of these results are doubtful; see the notes after them.", "structure": {"cell": {"a": 2.993, "c": 8.944}, "sites": [["V", "2g", 0, 0, 0.3401], ["V", "2h", 0.5, 0.5, 0.1717], ["Mo", "1a", 0, 0, 0], ["Fe", "1d", 0.5, 0.5, 0.5]], "relaxed_in": "r²SCAN", "starting_structure": "a calculated one from the Alexandria database"}, "values": {"sites": {"V1": {"Vzz_1e21_V_per_m2": 0.74, "asymmetry": 0.0, "Vzz_axis": "along c (towards a neighbouring V)", "isotope": "51V", "quadrupole_coupling_size_MHz": 0.927, "highest_NQR_line_MHz": 0.199}, "V2": {"Vzz_1e21_V_per_m2": 1.21, "asymmetry": 0.0, "Vzz_axis": "along c", "isotope": "51V", "quadrupole_coupling_size_MHz": 1.52, "highest_NQR_line_MHz": 0.325}, "Mo": {"Vzz_1e21_V_per_m2": -1.1, "asymmetry": 0.0, "isotope": "95Mo", "quadrupole_coupling_size_MHz": 0.587, "highest_NQR_line_MHz": 0.176}, "Fe": {"Vzz_1e21_V_per_m2": -2.98, "asymmetry": 0.0}}}, "ground_state": {"method": "r²SCAN", "program": "dft", "energy_above_hull_meV_per_atom": 0, "magnetic_order": "antiferromagnetic"}, "notes_on_the_results": {"notes": ["By Löwdin's projections, V1's d orbitals hold 3.96 electrons, and dxy + dx²−y² − (dxz + dyz)/2 − dz² is 0.00, with z along the axis of Vzz; V2's d orbitals hold 3.99 electrons, and dxy + dx²−y² − (dxz + dyz)/2 − dz² is −0.01, with z along the axis of Vzz. These counts move charge from anions to cations, so they compare only between sites with like neighbours, and to about 0.03 electron. A positive imbalance makes Vzz more positive, but uneven p orbitals, which aren't counted, often outweigh it.", "At Mo and Fe, a coarser mesh of k-points may change the gradient by up to a quarter, or by 0.04 × 10²¹ V/m² where it is small."]}, "run_times": {"this_property": ["r²SCAN single point with electric field gradients, 2 runs (12 atoms, spin-polarised): 44 s (576 k-points) and 78 s (1,156 k-points) on 16 vCPUs (AMD EPYC).", "r²SCAN single point (12 atoms, 576 k-points, spin-polarised): 48 s on 16 vCPUs (AMD EPYC).", "Together these used 45 vCPU-minutes."]}}